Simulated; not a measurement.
{"material": "Al₀.₉₃₇₅Ga₀.₀₆₂₅N/Al₀.₃₁₂₅Ga₀.₆₈₇₅N on AlN(0001)", "family": "junctions of wurtzite nitrides and oxides", "design": {"substrate": "AlN", "face": "0001", "first": "Al0.9375Ga0.0625N", "second": "Al0.3125Ga0.6875N"}, "junction": "Al₀.₉₃₇₅Ga₀.₀₆₂₅N/Al₀.₃₁₂₅Ga₀.₆₈₇₅N on AlN(0001)", "substrate": "AlN", "face": "0001", "method": "VASP. Each layer is strained to the substrate's lattice and relaxed in r²SCAN+rVV10. Its band edges are HSE06's, plus the shift that spin–orbit coupling gives the valence edge in r²SCAN. A superlattice of the two, relaxed in r²SCAN, lines them up. An alloy's conduction edge is the centre of its lowest unfolded valley.", "check_against_measurements": {"summary": "Against ten measured wurtzite junctions, all with GaN or ZnO as one side, changes in the barrier for holes were worse than predicting none. That comes from ScAlN on GaN, which missed a second-hand value (Jin et al., 2020, as quoted by Lonergan et al., 2026) by 0.79 eV. Our DFT code gives the same barrier within 0.01, and the cause is unchecked. Scandium was left out of these rules after that was seen. The other nine missed by 0.07 on average, where their measured barriers average only 0.11 and none is over 0.25, so they miss the bar too. Of four barriers for electrons, two came out at about half the measured value, and one at over twice it. Larger barriers are unchecked, and the gaps weren't scored.", "properties": {"barrier for electrons": {"bar": "missed, with only four measured junctions against the six needed, which were 0.18 eV off on barriers that average 0.33", "least_change_taken_as_resolved": "0.35 eV"}, "barrier for holes": {"bar": "missed, with an error in a change of 0.25 eV, or 0.09 without one junction with scandium, where predicting no change has 0.17 and the bar is half of that", "least_change_taken_as_resolved": "0.35 eV"}}, "failed": {"barrier for holes, counting one junction with scandium, which was then left out of the family": "an error in a change of 0.25 eV, against a bar of 0.09 and 0.17 for predicting no change"}}, "limits": "The atoms are at rest and the interfaces abrupt. Each layer is taken as coherent and uniform, whether or not it could be grown so. This method's gaps are mostly too small, by up to about 0.3 eV in cubic III–V compounds, 0.5 in cubic II–VI ones and 0.9 in ZnO, so it can close a narrow gap that is really open. On this polar face the layers' polarisation gives them fields. The barriers are the steps at the interfaces, without those. An alloy's small cell can split its top valence bands without any strain, which lifts its valence edge. The small cell also mixes the valleys, so the conduction edge can lie 0.3 eV above the cell's lowest level, and is then uncertain by about 0.1. The line-up is the mean over two cuts of the alloy's cell, of which the first is shown.", "definition": "A barrier is the step in energy that a carrier meets in passing from the first layer into the second, as the mean of the superlattice's two interfaces. For electrons it is the second layer's conduction edge less the first's, and for holes the first layer's valence edge less the second's.", "barriers_eV": {"HSE06": {"electrons": -0.909, "holes": -0.598}, "HSE06 with spin–orbit coupling": {"electrons": -0.909, "holes": -0.599}}, "alignment_as_calculated": "of type I, with both carriers in the second layer", "fields_along_0001_in_the_superlattices_layers_MV_per_cm": [3.7, -3.8], "first_layer": {"material": "Al0.9375Ga0.0625N", "cell": "one special quasirandom structure of 32 atoms", "unstrained_a_by_Vegards_law_A": 3.107, "mean_strain_in_plane_percent": -0.16, "strain_along_growth_axis_percent": 0.13, "mean_tensile_stress_in_plane_GPa": -0.7, "mean_bond_lengths_A": {"Al–N": 1.887, "Ga–N": 1.938}, "band_gap_eV": {"HSE06": 5.474, "HSE06 with spin–orbit coupling": 5.474}, "HSE06_valleys_above_conduction_edge_eV": {"Γ": [0.0], "U": [0.77, 0.77, 0.77], "K": [0.87], "M": [1.62, 1.62, 1.62]}, "r2SCAN_splitting_of_top_two_valence_bands_by_strain_and_the_cells_low_symmetry_eV": 0.139, "structure_before_relaxing": {"cell_A": [[6.204, 0.0, 0.0], [-3.102, 5.373, 0.0], [0.0, 0.0, 9.976]], "symbols": ["Al", "N", "Al", "N", "Al", "N", "Al", "N", "Al", "N", "Al", "N", "Al", "N", "Al", "N", "Al", "N", "Al", "N", "Al", "N", "Al", "N", "Al", "N", "Al", "N", "Al", "N", "Ga", "N"], "positions_A": [[-0.0, 1.791, 1.247], [-0.0, 1.791, 3.117], [1.551, 0.895, 3.741], [1.551, 0.895, 0.623], [-0.0, 1.791, 6.235], [-0.0, 1.791, 8.105], [1.551, 0.895, 8.729], [1.551, 0.895, 5.611], [-1.551, 4.477, 1.247], [-1.551, 4.477, 3.117], [-0.0, 3.582, 3.741], [-0.0, 3.582, 0.623], [-1.551, 4.477, 6.235], [-1.551, 4.477, 8.105], [-0.0, 3.582, 8.729], [-0.0, 3.582, 5.611], [3.102, 1.791, 1.247], [3.102, 1.791, 3.117], [4.653, 0.895, 3.741], [4.653, 0.895, 0.623], [3.102, 1.791, 6.235], [3.102, 1.791, 8.105], [4.653, 0.895, 8.729], [4.653, 0.895, 5.611], [1.551, 4.477, 1.247], [1.551, 4.477, 3.117], [3.102, 3.582, 3.741], [3.102, 3.582, 0.623], [1.551, 4.477, 6.235], [1.551, 4.477, 8.105], [3.102, 3.582, 8.729], [3.102, 3.582, 5.611]]}, "structure_after_relaxing": {"cell_A": [[6.204, 0.0, 0.0], [-3.102, 5.373, 0.0], [0.0, 0.0, 9.979]], "symbols": ["Al", "N", "Al", "N", "Al", "N", "Al", "N", "Al", "N", "Al", "N", "Al", "N", "Al", "N", "Al", "N", "Al", "N", "Al", "N", "Al", "N", "Al", "N", "Al", "N", "Al", "N", "Ga", "N"], "positions_A": [[0.0, 1.791, 1.232], [0.0, 1.791, 3.129], [1.549, 0.896, 3.728], [1.552, 0.895, 0.638], [0.0, 1.791, 6.221], [0.0, 1.791, 8.125], [1.551, 0.896, 8.717], [1.548, 0.897, 5.622], [-1.545, 4.481, 1.244], [-1.548, 4.479, 3.139], [0.0, 3.58, 3.728], [-0.0, 3.583, 0.638], [-1.549, 4.479, 6.21], [-1.517, 4.497, 8.103], [-0.0, 3.581, 8.717], [0.0, 3.578, 5.622], [3.102, 1.784, 1.244], [3.102, 1.788, 3.139], [4.655, 0.896, 3.728], [4.652, 0.895, 0.638], [3.102, 1.788, 6.21], [3.102, 1.751, 8.103], [4.653, 0.896, 8.717], [4.656, 0.897, 5.622], [1.545, 4.481, 1.244], [1.548, 4.479, 3.139], [3.102, 3.582, 3.724], [3.102, 3.582, 0.699], [1.549, 4.479, 6.21], [1.517, 4.497, 8.103], [3.102, 3.582, 8.725], [3.102, 3.582, 5.625]]}}, "second_layer": {"material": "Al0.3125Ga0.6875N", "cell": "one special quasirandom structure of 32 atoms", "unstrained_a_by_Vegards_law_A": 3.157, "mean_strain_in_plane_percent": -1.74, "strain_along_growth_axis_percent": 1.0, "mean_tensile_stress_in_plane_GPa": -8.4, "mean_bond_lengths_A": {"Al–N": 1.879, "Ga–N": 1.928}, "band_gap_eV": {"HSE06": 3.967, "HSE06 with spin–orbit coupling": 3.965}, "HSE06_valleys_above_conduction_edge_eV": {"Γ": [0.0], "U": [1.58, 1.57, 1.57], "K": [2.06], "M": [2.69, 2.66, 2.67]}, "r2SCAN_splitting_of_top_two_valence_bands_by_strain_and_the_cells_low_symmetry_eV": 0.011, "structure_before_relaxing": {"cell_A": [[6.204, 0.0, 0.0], [-3.102, 5.373, 0.0], [0.0, 0.0, 10.338]], "symbols": ["Al", "N", "Ga", "N", "Al", "N", "Ga", "N", "Al", "N", "Ga", "N", "Ga", "N", "Ga", "N", "Ga", "N", "Al", "N", "Ga", "N", "Ga", "N", "Al", "N", "Ga", "N", "Ga", "N", "Ga", "N"], "positions_A": [[-0.0, 1.791, 1.292], [-0.0, 1.791, 3.231], [1.551, 0.895, 3.877], [1.551, 0.895, 0.646], [-0.0, 1.791, 6.462], [-0.0, 1.791, 8.4], [1.551, 0.895, 9.046], [1.551, 0.895, 5.815], [-1.551, 4.477, 1.292], [-1.551, 4.477, 3.231], [-0.0, 3.582, 3.877], [-0.0, 3.582, 0.646], [-1.551, 4.477, 6.462], [-1.551, 4.477, 8.4], [-0.0, 3.582, 9.046], [-0.0, 3.582, 5.815], [3.102, 1.791, 1.292], [3.102, 1.791, 3.231], [4.653, 0.895, 3.877], [4.653, 0.895, 0.646], [3.102, 1.791, 6.462], [3.102, 1.791, 8.4], [4.653, 0.895, 9.046], [4.653, 0.895, 5.815], [1.551, 4.477, 1.292], [1.551, 4.477, 3.231], [3.102, 3.582, 3.877], [3.102, 3.582, 0.646], [1.551, 4.477, 6.462], [1.551, 4.477, 8.4], [3.102, 3.582, 9.046], [3.102, 3.582, 5.815]]}, "structure_after_relaxing": {"cell_A": [[6.204, 0.0, 0.0], [-3.102, 5.373, 0.0], [0.0, 0.0, 10.333]], "symbols": ["Al", "N", "Ga", "N", "Al", "N", "Ga", "N", "Al", "N", "Ga", "N", "Ga", "N", "Ga", "N", "Ga", "N", "Al", "N", "Ga", "N", "Ga", "N", "Al", "N", "Ga", "N", "Ga", "N", "Ga", "N"], "positions_A": [[-0.003, 1.79, 1.302], [-0.035, 1.771, 3.186], [1.541, 0.894, 3.872], [1.514, 0.88, 0.677], [-0.006, 1.789, 6.444], [-0.003, 1.794, 8.334], [1.541, 0.901, 9.057], [1.517, 0.913, 5.819], [-1.549, 4.478, 1.289], [-1.549, 4.48, 3.169], [0.0, 3.579, 3.861], [0.002, 3.578, 0.702], [-1.547, 4.477, 6.465], [-1.548, 4.475, 8.405], [0.002, 3.572, 9.072], [0.001, 3.543, 5.808], [3.104, 1.786, 1.308], [3.135, 1.769, 3.251], [4.662, 0.893, 3.864], [4.69, 0.877, 0.672], [3.11, 1.786, 6.451], [3.104, 1.79, 8.4], [4.663, 0.898, 9.06], [4.691, 0.913, 5.759], [1.548, 4.481, 1.301], [1.548, 4.519, 3.191], [3.101, 3.59, 3.861], [3.099, 3.619, 0.689], [1.549, 4.484, 6.453], [1.548, 4.478, 8.395], [3.1, 3.584, 9.073], [3.103, 3.585, 5.797]]}}, "superlattice_before_relaxing": {"cell_A": [[6.204, 0.0, 0.0], [-3.102, 5.373, 0.0], [0.0, 0.0, 30.467]], "symbols": ["Al", "N", "Al", "N", "Al", "N", "Al", "N", "Al", "N", "Al", "N", "Al", "N", "Al", "N", "Al", "N", "Al", "N", "Al", "N", "Al", "N", "Al", "N", "Al", "N", "Al", "N", "Ga", "N", "Al", "N", "Al", "N", "Al", "N", "Al", "N", "Al", "N", "Al", "N", "Al", "N", "Al", "N", "Al", "N", "Ga", "N", "Al", "N", "Ga", "N", "Al", "N", "Ga", "N", "Ga", "N", "Ga", "N", "Ga", "N", "Al", "N", "Ga", "N", "Ga", "N", "Al", "N", "Ga", "N", "Ga", "N", "Ga", "N", "Al", "N", "Ga", "N", "Al", "N", "Ga", "N", "Ga", "N", "Al", "N", "Al", "N", "Ga", "N"], "positions_A": [[0.0, 1.791, 1.232], [0.0, 1.791, 3.129], [1.549, 0.896, 3.728], [1.552, 0.895, 0.638], [0.0, 1.791, 6.221], [0.0, 1.791, 8.125], [1.551, 0.896, 8.717], [1.548, 0.897, 5.622], [-1.545, 4.481, 1.244], [-1.548, 4.479, 3.139], [0.0, 3.58, 3.728], [0.0, 3.583, 0.638], [-1.549, 4.479, 6.21], [-1.517, 4.497, 8.103], [0.0, 3.581, 8.717], [0.0, 3.578, 5.622], [3.102, 1.784, 1.244], [3.102, 1.788, 3.139], [4.655, 0.896, 3.728], [4.652, 0.895, 0.638], [3.102, 1.788, 6.21], [3.102, 1.751, 8.103], [4.653, 0.896, 8.717], [4.656, 0.897, 5.622], [1.545, 4.481, 1.244], [1.548, 4.479, 3.139], [3.102, 3.582, 3.724], [3.102, 3.582, 0.699], [1.549, 4.479, 6.21], [1.517, 4.497, 8.103], [3.102, 3.582, 8.725], [3.102, 3.582, 5.625], [0.0, 1.791, 11.211], [0.0, 1.791, 13.108], [1.549, 0.896, 13.707], [1.552, 0.895, 10.617], [-1.545, 4.481, 11.223], [-1.548, 4.479, 13.118], [0.0, 3.58, 13.707], [0.0, 3.583, 10.617], [3.102, 1.784, 11.223], [3.102, 1.788, 13.118], [4.655, 0.896, 13.707], [4.652, 0.895, 10.617], [1.545, 4.481, 11.223], [1.548, 4.479, 13.118], [3.102, 3.582, 13.703], [3.102, 3.582, 10.678], [-0.003, 1.79, 16.271], [-0.035, 1.771, 18.155], [1.541, 0.894, 18.841], [1.514, 0.88, 15.646], [-0.006, 1.789, 21.412], [-0.003, 1.794, 23.302], [1.541, 0.901, 24.026], [1.517, 0.913, 20.787], [-1.549, 4.478, 16.258], [-1.549, 4.48, 18.138], [0.0, 3.579, 18.829], [0.002, 3.578, 15.671], [-1.547, 4.477, 21.434], [-1.548, 4.475, 23.374], [0.002, 3.572, 24.04], [0.001, 3.543, 20.777], [3.104, 1.786, 16.277], [3.135, 1.769, 18.22], [4.662, 0.893, 18.832], [4.69, 0.877, 15.641], [3.11, 1.786, 21.42], [3.104, 1.79, 23.369], [4.663, 0.898, 24.029], [4.691, 0.913, 20.728], [1.548, 4.481, 16.269], [1.548, 4.519, 18.16], [3.101, 3.59, 18.829], [3.099, 3.619, 15.658], [1.549, 4.484, 21.422], [1.548, 4.478, 23.363], [3.1, 3.584, 24.041], [3.103, 3.585, 20.765], [-0.003, 1.79, 26.603], [-0.035, 1.771, 28.487], [1.541, 0.894, 29.173], [1.514, 0.88, 25.978], [-1.549, 4.478, 26.59], [-1.549, 4.48, 28.471], [0.0, 3.579, 29.162], [0.002, 3.578, 26.003], [3.104, 1.786, 26.609], [3.135, 1.769, 28.552], [4.662, 0.893, 29.165], [4.69, 0.877, 25.973], [1.548, 4.481, 26.602], [1.548, 4.519, 28.492], [3.101, 3.59, 29.162], [3.099, 3.619, 25.991]]}, "superlattice_after_relaxing": {"cell_A": [[6.204, 0.0, 0.0], [-3.102, 5.373, 0.0], [0.0, 0.0, 30.467]], "symbols": ["Al", "N", "Al", "N", "Al", "N", "Al", "N", "Al", "N", "Al", "N", "Al", "N", "Al", "N", "Al", "N", "Al", "N", "Al", "N", "Al", "N", "Al", "N", "Al", "N", "Al", "N", "Ga", "N", "Al", "N", "Al", "N", "Al", "N", "Al", "N", "Al", "N", "Al", "N", "Al", "N", "Al", "N", "Al", "N", "Ga", "N", "Al", "N", "Ga", "N", "Al", "N", "Ga", "N", "Ga", "N", "Ga", "N", "Ga", "N", "Al", "N", "Ga", "N", "Ga", "N", "Al", "N", "Ga", "N", "Ga", "N", "Ga", "N", "Al", "N", "Ga", "N", "Al", "N", "Ga", "N", "Ga", "N", "Al", "N", "Al", "N", "Ga", "N"], "positions_A": [[-0.006, 1.788, 1.238], [-0.003, 1.79, 3.13], [1.551, 0.897, 3.732], [1.549, 0.893, 0.664], [0.0, 1.791, 6.233], [0.0, 1.79, 8.133], [1.551, 0.895, 8.736], [1.549, 0.897, 5.624], [-1.551, 4.477, 1.252], [-1.551, 4.477, 3.142], [0.001, 3.58, 3.735], [-0.001, 3.583, 0.658], [-1.548, 4.479, 6.223], [-1.517, 4.497, 8.111], [-0.0, 3.581, 8.734], [0.001, 3.579, 5.625], [3.109, 1.788, 1.233], [3.105, 1.79, 3.13], [4.654, 0.896, 3.738], [4.656, 0.893, 0.604], [3.102, 1.788, 6.226], [3.102, 1.751, 8.113], [4.653, 0.896, 8.735], [4.655, 0.897, 5.627], [1.551, 4.483, 1.239], [1.551, 4.48, 3.134], [3.101, 3.581, 3.736], [3.103, 3.585, 0.664], [1.549, 4.478, 6.225], [1.517, 4.497, 8.113], [3.102, 3.582, 8.746], [3.101, 3.581, 5.632], [-0.0, 1.792, 11.234], [0.0, 1.793, 13.127], [1.547, 0.895, 13.736], [1.552, 0.895, 10.633], [-1.544, 4.48, 11.248], [-1.546, 4.477, 13.139], [0.001, 3.58, 13.743], [-0.001, 3.582, 10.629], [3.102, 1.783, 11.25], [3.101, 1.787, 13.142], [4.656, 0.894, 13.732], [4.652, 0.895, 10.632], [1.543, 4.48, 11.246], [1.546, 4.477, 13.135], [3.1, 3.584, 13.731], [3.102, 3.581, 10.694], [-0.003, 1.79, 16.244], [-0.035, 1.771, 18.137], [1.54, 0.894, 18.818], [1.516, 0.879, 15.623], [-0.006, 1.789, 21.396], [-0.003, 1.794, 23.296], [1.541, 0.902, 24.016], [1.516, 0.913, 20.775], [-1.55, 4.477, 16.234], [-1.55, 4.479, 18.122], [-0.0, 3.579, 18.804], [0.002, 3.58, 15.642], [-1.546, 4.477, 21.417], [-1.548, 4.476, 23.368], [0.002, 3.573, 24.028], [0.001, 3.543, 20.764], [3.105, 1.788, 16.257], [3.135, 1.769, 18.207], [4.663, 0.893, 18.81], [4.687, 0.876, 15.615], [3.11, 1.786, 21.4], [3.104, 1.79, 23.362], [4.662, 0.899, 24.019], [4.692, 0.914, 20.715], [1.549, 4.48, 16.245], [1.548, 4.519, 18.144], [3.101, 3.59, 18.807], [3.099, 3.619, 15.623], [1.549, 4.484, 21.403], [1.548, 4.479, 23.357], [3.1, 3.584, 24.028], [3.104, 3.585, 20.754], [-0.003, 1.791, 26.602], [-0.035, 1.772, 28.5], [1.544, 0.892, 29.174], [1.514, 0.881, 25.981], [-1.55, 4.478, 26.585], [-1.551, 4.479, 28.473], [-0.0, 3.583, 29.164], [0.003, 3.578, 26.005], [3.104, 1.788, 26.604], [3.135, 1.772, 28.557], [4.659, 0.892, 29.165], [4.69, 0.877, 25.977], [1.549, 4.48, 26.597], [1.55, 4.519, 28.496], [3.101, 3.591, 29.17], [3.099, 3.62, 25.989]]}, "run_times": ["r²SCAN+rVV10 relaxation of a strained layer in VASP, 2 runs (32 atoms): 509 to 805 s each on 16 vCPUs (AMD EPYC).", "r²SCAN and HSE06 levels of a strained layer in VASP, 2 runs (32 atoms): 854 to 1,701 s each on 16 vCPUs (AMD EPYC, Intel Xeon).", "r²SCAN levels of a strained layer, without and with spin–orbit coupling, in VASP, 2 runs (32 atoms): 320 to 857 s each on 16 vCPUs (AMD EPYC, Intel Xeon).", "r²SCAN relaxation of the superlattice in VASP, 2 runs (96 atoms): 997 to 2,018 s each on 60 vCPUs (AMD EPYC)."]}